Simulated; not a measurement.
{"formula": "K2Co2Cl7", "space_group": "P2_1", "property": "magnetic ground state among collinear orders", "method": {"name": "r²SCAN+U+rVV10 (U = 2.3 eV on Co)", "program": "dft", "known_error": "On oxides and halides with a U in our tests, it told rightly whether a magnet has a net moment or is an antiferromagnet in 158 of 184, missed measured ordered moments by 0.3 μB on average, and gave an order to 10 of 11 that really have none. Its competing phases and elements may have used any of our builds. Put on one zero, their energies agreed within 0.13 meV per atom in nine of ten, but about one magnetic run in fifty ended in another state."}, "notes": ["The moments are spins alone, and a site's is that within a sphere whose radius is about 0.4 of its atom's shortest bond.", "A label such as Co2 counts that element's sites, in the structure's order.", "In our tests on five chlorides and bromides, the gap in r²SCAN with a U was up to 1.5 eV too narrow."], "caution": "Some of these results are doubtful; see the notes after them.", "values": {"magnetic_order": "antiferromagnetic", "kind_of_order_is_decided_in_this_method": true, "net_moment_μB_per_formula_unit": 0.0, "site_moments_μB": {"Co2": [2.64, -2.64], "Co1": [2.63, -2.63], "Cl7": [0.16, -0.16], "Cl1": [0.18, -0.18], "Cl6": [0.09, -0.09], "Cl3": [0.07, -0.07], "Cl2": [0.07, -0.07], "Cl5": [0.07, -0.07]}, "list_of_orders": [{"order": "spins opposed in all of the Co–Co pairs at 4.62 Å, none at 5.05 Å and none at 5.38 Å", "energy_meV_per_magnetic_atom": -15.6}, {"order": "the ground state's order (spins opposed in all of the Co–Co pairs at 4.62 Å, half at 5.05 Å and none at 5.38 Å)", "energy_meV_per_magnetic_atom": -14.2}, {"order": "spins opposed in all of the Co–Co pairs at 4.62 Å, half at 5.05 Å and all at 5.38 Å", "energy_meV_per_magnetic_atom": -14.1}, {"order": "spins opposed in all of the Co–Co pairs at 4.62 Å, none at 5.05 Å and all at 5.38 Å", "energy_meV_per_magnetic_atom": -12.7}, {"order": "parallel spins", "energy_meV_per_magnetic_atom": 0}]}, "structure": {"cell": {"a": 6.16, "b": 14.436, "c": 6.636, "beta": 94.02}, "sites": [["K", "2a", 0.2282, 0, 0.3338], ["K", "2a", 0.2714, 0.7156, 0.663], ["Co", "2a", 0.1081, 0.4688, 0.2009], ["Co", "2a", 0.3909, 0.2431, 0.807], ["Cl", "2a", 0.0685, 0.5974, 0.0123], ["Cl", "2a", 0.2269, 0.2101, 0.5048], ["Cl", "2a", 0.2289, 0.9203, 0.7564], ["Cl", "2a", 0.2411, 0.3489, 0.0157], ["Cl", "2a", 0.2697, 0.5028, 0.5048], ["Cl", "2a", 0.2772, 0.7954, 0.2381], ["Cl", "2a", 0.4434, 0.1143, 0.9927]], "relaxed_in": "r²SCAN+U+rVV10 (U = 2.3 eV on Co)", "starting_structure": "a calculated one from the Alexandria database"}, "ground_state": {"method": "r²SCAN+U+rVV10", "program": "dft", "energy_above_hull_meV_per_atom": 119}, "notes_on_the_results": {"notes": ["By their coarse meshes of k-points, the list's energies can be several meV off.", "The crystal's relaxation began in space group P2_1/c with 22 atoms in the primitive cell, and didn't keep that symmetry.", "Spins are opposed in all of the Co1–Co2 pairs at 4.60 Å and in half at 5.02 Å. The pairs that Cl bridges at over 140° are Co–Cl–Co at 4.60 Å (173°), all opposed.", "This is the lowest state found from 19 collinear starts. The list's distances and energies, per Co, are from rougher runs with fewer k-points, on the structure relaxed from parallel spins. With the two compared states relaxed and with the full k-points, this state lies 20 meV per Co below parallel spins. The order that is lowest in the list ends 4.5 meV per Co above this one. The list leaves out further states, from −0.2 up.", "By our own fit to the orders' energies, the couplings compete. So a non-collinear order, which this search leaves out, may be lower on the undistorted crystal, although this order's distortion can make up for that.", "The electrons with a U may settle in several states, and this is the lowest that a search found in this cell."]}}